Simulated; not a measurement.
{"formula": "C7H7BF3KO", "space_group": "Pca2_1", "property": "relaxed structure and formation energy", "method": {"name": "r²SCAN+rVV10", "program": "dft", "known_error": "On molecular and organic crystals with hydrogen in our tests, none with a Hubbard U, it put 14 formation energies 0.1 eV per atom below their measured enthalpies, and made volumes 5% too small, on average. Its competing phases and elements may have used any of our builds. Put on one zero, their energies agreed within 0.13 meV per atom in nine of ten, but about one magnetic run in fifty ended in another state."}, "notes": ["The hull is built from a list of measured and predicted phases of these elements, in the same method. Most of those were relaxed by a learned potential and then loosely by DFT, which in a few left the potential's cell as it was.", "The formation energy leaves out zero-point energy, which matters with so much hydrogen.", "An organic compound can lie far above the hull and still keep, since its bonds change only over high barriers.", "The groups are judged by their atoms' distances, and leave out bonds to metals.", "A label such as H1 counts that element's sites, in the structure's order.", "Our list of phases has no other structure of this formula, so none was compared.", "The gap in r²SCAN+rVV10 is typically 20 to 30% too narrow, by our tests."], "structure": {"cell": {"a": 7.068, "b": 16.914, "c": 7.256}, "sites": [["K", "4a", 0.0637, 0.0798, -0.0183], ["H", "4a", 0.0676, 0.494, 0.503], ["H", "4a", 0.0959, 0.5935, 0.5781], ["H", "4a", 0.2233, 0.2411, 0.422], ["H", "4a", 0.2352, 0.3728, 0.5646], ["H", "4a", 0.2411, 0.6881, 0.4053], ["H", "4a", 0.2512, 0.8182, 0.264], ["H", "4a", 0.2544, 0.5528, 0.4115], ["B", "4a", 0.0133, 0.8884, 0.0029], ["C", "4a", 0.0005, 0.3511, 0.7455], ["C", "4a", 0.0121, 0.801, 0.0852], ["C", "4a", 0.1081, 0.5532, 0.4607], ["C", "4a", 0.1227, 0.2552, 0.5304], ["C", "4a", 0.1298, 0.3301, 0.6081], ["C", "4a", 0.1375, 0.7028, 0.3011], ["C", "4a", 0.1415, 0.7775, 0.22], ["O", "4a", 0.0192, 0.4251, 0.8171], ["F", "4a", 0.0806, 0.0561, 0.6237], ["F", "4a", 0.0872, 0.1068, 0.3333], ["F", "4a", 0.1956, 0.921, 0.974]], "relaxed_in": "r²SCAN+rVV10", "before_relaxation": {"source": "a measured one from the Crystallography Open Database", "space_group": "Pca2_1", "cell": {"a": 7.135, "b": 17.282, "c": 7.329}, "sites": [["K", "4a", 0.0636, 0.0771, 0], ["H", "4a", 0.0722, 0.5, 0.4868], ["H", "4a", 0.0895, 0.5879, 0.5534], ["H", "4a", 0.2018, 0.2402, 0.4363], ["H", "4a", 0.2139, 0.3643, 0.5588], ["H", "4a", 0.2187, 0.6886, 0.3974], ["H", "4a", 0.2282, 0.8125, 0.2713], ["H", "4a", 0.2326, 0.5546, 0.4047], ["B", "4a", 0.015, 0.8877, 0.0169], ["C", "4a", 0.0004, 0.3498, 0.7419], ["C", "4a", 0.0134, 0.8009, 0.0923], ["C", "4a", 0.103, 0.5529, 0.449], ["C", "4a", 0.1167, 0.2541, 0.5304], ["C", "4a", 0.1244, 0.3283, 0.6032], ["C", "4a", 0.1324, 0.7028, 0.3045], ["C", "4a", 0.1369, 0.7769, 0.2284], ["O", "4a", 0.0205, 0.4236, 0.807], ["F", "4a", 0.0756, 0.0593, 0.6404], ["F", "4a", 0.084, 0.1046, 0.3504], ["F", "4a", 0.1965, 0.9193, 0.9895]]}}, "values": {"formation_energy_eV_per_atom": -0.847, "energy_above_hull_meV_per_atom": 201, "cohesive_energy_eV_per_atom": 5.0, "band_gap_eV": 4.15, "gap_is_direct": false, "least_direct_gap_eV": 4.16, "density_g_per_cm3": 1.64, "volume_Å3_per_atom": 10.84, "magnetic_order": "none", "covalent_groups_of_non_metals_per_formula_unit": {"C7H7BF3O": 1}, "dimensions_of_bonding": 2, "is_polar": true, "nearest_neighbours_Å": {"H–C": 1.08, "C–O": 1.36, "C–C": 1.39, "B–F": 1.42, "K–F": 2.6}, "neighbours": {"K": "7 F at 2.60 to 2.84 Å", "H1, H2, H3, H4, H5, H6 and H7": "1 C at 1.08 to 1.10 Å", "B": "3 F (2 at 1.42 and 1 at 1.45 Å) and 1 C at 1.59 Å", "C1": "1 O at 1.36 Å and 2 C at 1.39 and 1.40 Å", "C2": "2 C at 1.40 Å (117° apart) and 1 B at 1.59 Å", "C3": "3 H (2 at 1.09 and 1 at 1.10 Å) and 1 O at 1.42 Å", "C4, C5, C6 and C7": "1 H at 1.08 to 1.09 Å and 2 C at 1.39 to 1.40 Å (C–C–C 119 to 123°)", "O": "2 C at 1.36 and 1.42 Å (117° apart)", "F1": "1 B at 1.45 Å and 3 K (1 at 2.63, 1 at 2.72 and 1 at 2.75 Å)", "F2 and F3": "1 B at 1.42 Å and 2 K at 2.60 to 2.84 Å"}, "lowest_mixture_of_other_formulas": [{"formula": "CH4", "space_group": "I-43m", "share_of_atoms": 0.375, "formation_energy_eV_per_atom": -0.258, "structure_is_from": "the Materials Project"}, {"formula": "C", "share_of_atoms": 0.275}, {"formula": "KBF4", "space_group": "Pnma", "share_of_atoms": 0.15, "formation_energy_eV_per_atom": -3.286, "structure_is_from": "the Materials Project"}, {"formula": "KBOF2", "space_group": "P2_1/c", "share_of_atoms": 0.125, "formation_energy_eV_per_atom": -3.027, "structure_is_from": "the Materials Project"}, {"formula": "H2O", "space_group": "R-3", "share_of_atoms": 0.075, "formation_energy_eV_per_atom": -1.067, "structure_is_from": "the Materials Project"}], "energy_above_that_mixture_meV_per_atom": 201}, "measured": ["Measured at 120 K: a = 7.135 Å, b = 17.282 Å and c = 7.329 Å (Harrison and Wardell, Acta Crystallographica E, 2014; COD 2239786). The relaxed volume is 4.0% smaller. In the measured cell, the relaxed fractional coordinates put every atom but H within 0.14 Å of its measured place, and every H within 0.25 Å. A measured place of H is often rough, above all where it was found with X-rays, which hardly see H and put it too near the atom that it is bonded to."], "notes_on_the_results": {"notes": ["DFT reaches this structure both by itself and after a learned potential has taken the relaxation's first steps. No distortion of lower symmetry was looked for, except any that an order of spins or orbitals brings, so the crystal may be unstable against one.", "The strongest bonds, judged by their lengths, form layers, and the shortest contact between those is H–H at 2.41 Å. Between atoms other than H it is C–O at 3.43 Å.", "The formation energy is relative to bcc K, H₂ molecules, α-rhombohedral B, graphite, O₂ molecules and F₂ molecules.", "No moments survive from a start with parallel spins.", "The band gap is indirect, from a point near k = (0.31, 0.5, 0) to the zone-boundary point k = (0, 0.5, 0). At their nearest, the two edges' k-points lie 0.28 Å⁻¹ apart. The least direct gap lies at the zone-boundary point k = (0, 0.5, 0). Here k is in the reciprocal axes of the conventional cell."]}, "run_times": {"relaxation_and_ground_state": ["The learned potential PET-MAD, first guess at the structure, which DFT may not use (80 atoms): 26 s on 4 vCPUs (Intel Xeon).", "r²SCAN+rVV10 single point, 2 runs (80 atoms, 12 k-points, spin-polarised): 22 to 23 s each on 16 vCPUs (AMD EPYC).", "r²SCAN+rVV10 relaxation, 4 runs (80 atoms): from 20 s (8 k-points, 5 steps) to 49 s (12 k-points, 11 steps) on 16 vCPUs (AMD EPYC), summing to 2.2 min.", "r²SCAN+rVV10 single point with band energies, 2 runs (80 atoms, 12 k-points): 14 s (bands at 12 k-points) and 29 s (bands at 34 k-points) on 16 vCPUs (AMD EPYC).", "Together these used 61 vCPU-minutes."]}}